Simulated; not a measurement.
{"fragment": "CHOH", "formula": "CH2O", "face": "CoSi₂(111)", "about": "Part of a network of reactions for the thermal atomic layer deposition of CoSi2 on itself. The slab was cut from the crystal at rev-vdW-DF2's lattice (a = 5.349 Å), and is 10.7 Å thick, with its lowest 50% of atoms held and Si outermost. In rev-vdW-DF2 it had the lowest surface energy of 18 endings of 9 low-index faces that aren't polar, each in its smallest cell, at chemical potentials midway between those of the film's equilibria with its two neighbouring solids. In rev-vdW-DF2's tests of this slab with Cl, CO and an adatom, a finer k-mesh than the energies' moved an energy of adsorption by up to 0.02 eV (1.6%), a wider cell (where the site was the same) by 0.01 eV (1.2%), and more held layers by 0.09 eV (7.5%), where the percentages are of those energies' mean size.", "method": "Plane-wave PAW DFT. rev-vdW-DF2 made the structures and vibrations, from starts that learned potentials proposed, and r²SCAN+rVV10, optB88-vdW and RPBE are single points on those structures. optB88-vdW is close kin to rev-vdW-DF2, so their agreement shows little, and RPBE has no dispersion, so it binds large fragments too weakly. A star marks what is adsorbed. Each fragment is alone in its cell on a clean face, where a film that grows is crowded and rough. Energies are electronic, with no zero-point energy unless they say so. The slab is Co36Si72, with its lowest 54 atoms held, in a cell of 1.12 nm² by 27.5 Å, with a dipole correction. Its k-mesh is 2×2 shifted for structures and 3×3 shifted for energies, which are extrapolated from a Gaussian smearing of 0.2 eV. Each energy had a search for lower electronic states. rev-vdW-DF2's also tested for a magnet, and the other methods have spin only where it found one. Free molecules and solids were relaxed in rev-vdW-DF2 too, in cells and meshes of their own, and each method has one cutoff for them and the slab. Atoms count as bonded within 1.22 times the sum of their covalent radii plus 0.1 Å, and hollows of different stacking aren't told apart. Wavenumbers are with the slab held still, so by the reduced mass the stretch of a bond to one of its atoms is too low, by up to about half where that atom is much the lighter.", "search": "The learned potential PET-MAD relaxed 40 starts, which were made by docking it at random sites. It then tried 16 changes to the lowest. Another learned potential relaxed 96 more starts. DFT relaxed 3 of the proposed structures.", "known_errors": ["Against 9 binding energies of H, O and small molecules on Ru, Rh and Ir, derived from measurements, the mean absolute error was 0.33 eV (29% of the mean size) in rev-vdW-DF2, 0.49 (43%) in r²SCAN+rVV10, 0.33 (29%) in optB88-vdW and 0.29 (25%) in RPBE. In rev-vdW-DF2, all of them were too strong. RPBE's error is mostly that of NH₃ and two alkanes, which it binds too weakly or not at all. In rev-vdW-DF2, 7 differences between them of over 0.2 eV (0.61 on average) were 25% off, and 100% had the right sign. So rev-vdW-DF2 missed our pass mark (0.2 eV and 25%, with differences under 50% off and 85% right in sign). Trends between faces are barely tested. No measured case had a halogen, a precursor or a large ligand, or was on Mo or a compound.", "A random 75 early fragments were searched again, about three times as hard and from another seed. In rev-vdW-DF2 that found a state over 0.1 eV lower (3% of a mean formation energy) in 6 of them, by at most 0.8 eV. The larger ones among them had had about 50 to 65 starts on PET-MAD, where later ones have 112."], "formation_energy_eV": {"reaction": "CH4(g) + H2O(g) → CHOH* + 2 H2(g)", "rev-vdW-DF2": 1.57, "r²SCAN+rVV10": 1.6, "optB88-vdW": 1.58, "RPBE": 2.16, "range": "0.59 eV, 34% of their mean size (0.03 eV without RPBE)", "signs": "agree"}, "in_rev-vdW-DF2": {"bonded": "C to 1 Co and 1 Si", "bonds_to_the_slab_Å": {"C1–Si(s)": [1.89], "C1–Co(s)": [2.13]}, "own_bonds_Å": {"C1–H2": 1.1, "C1–O3": 1.37, "O3–H4": 0.98}, "bader_charge_e": -0.64, "bader_charges_e": {"C1": -0.2, "H2": 0.05, "O3": -1.05, "H4": 0.55}, "work_function_eV": {"clean": 5.15, "with_it": 5.12}, "d_band_centre_of_the_bonded_atoms_when_clean_eV": -1.26, "largest_move_of_a_slab_atom_Å": 0.15, "wavenumbers_cm-1": "57 133 281 326 447 536 846 1086 1187 1359 2988 3508", "poses_and_their_eV_above_it_on_the_structures_mesh": [["C to 1 Co and 1 Si", 0.0], ["C to 1 Co and 1 Si", 0.11]], "structure_Å": "C1 0.00 0.00 1.35; H2 -0.44 0.90 1.80; O3 0.68 -0.68 2.33; H4 1.01 -1.53 1.97; Co(s) 0.93 0.34 -0.53; Si(s) -1.06 -0.81 0.03"}, "run_times": ["a search for a fragment's poses with the learned potential PET-MAD (112 atoms): 250 s on 16 vCPUs (AMD EPYC).", "relaxations with a learned potential, and not DFT (112 atoms): 8 s on one shared H100.", "rev-vdW-DF2 relaxation of a slab, 4 runs (108 to 112 atoms): 32 to 172 s each on 16 vCPUs (AMD EPYC).", "rev-vdW-DF2 single point on a slab, with a search for lower electronic states, 3 runs (108 to 112 atoms): 19 to 452 s each on 16 vCPUs (AMD EPYC).", "r²SCAN+rVV10 single point on a slab, with a search for lower electronic states, 2 runs (108 to 112 atoms): 115 to 341 s each on 16 vCPUs (AMD EPYC).", "optB88-vdW single point on a slab, with a search for lower electronic states, 2 runs (108 to 112 atoms): 45 to 102 s each on 16 vCPUs (AMD EPYC).", "RPBE single point on a slab, with a search for lower electronic states, 2 runs (108 to 112 atoms): 34 to 51 s each on 16 vCPUs (AMD EPYC).", "rev-vdW-DF2 force constants of an adsorbate by finite differences in the DFT code (112 atoms): 1,184 s on 16 vCPUs (Intel Xeon)."]}